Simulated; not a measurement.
{"material": "amorphous Hf₈₅La₁₅ oxide", "nominal_atomic_percent": {"Hf": 29.06, "La": 5.13, "O": 65.81}, "how_its_cells_were_made": "The learned potential PET-MAD-S 1.6 cooled 6 melts of about 100 atoms (starting temperature 4300 to 4500 K) at 94 to 98 K/ps, with its pressure corrected to DFT's, to 45% of their starting temperature, and then to 300 K in a few ps. VASP, in r²SCAN+rVV10 without spin, then relaxed each glass's atoms and volume at 0 K. Springs kept the hot anions from pairing. So fast a quench leaves more disorder than a real glass has, and the composition may really crystallise or unmix.", "cell": "Number 6 of 6. One cell's values scatter about the glass's.", "atoms_in_the_cell": {"Hf": 29, "La": 4, "O": 64}, "structure": {"method": "A learned potential's quench, last relaxed in r²SCAN+rVV10 by our DFT code.", "cubic_cell_side_angstrom": 10.64, "positions_angstrom": {"Hf": [[10.58, 0.37, 1.47], [1.42, 4.75, 8.96], [9.85, 7.9, 2.71], [2.17, 9.48, 4.05], [8.15, 4.34, 5.46], [4.23, 4.63, 4.27], [4.95, 7.92, 6.19], [10.02, 2.38, 7.92], [4.29, 4.61, 0.09], [2.13, 6.26, 2.2], [5.12, 4.63, 7.48], [2.13, 1.75, 9.41], [7.48, 9.99, 1.36], [1.47, 9.56, 7.72], [0.39, 7.66, 10.3], [9.78, 4.22, 2.62], [4.91, 0.56, 3.84], [8.78, 5.39, 8.47], [6.74, 2.91, 2.82], [8.99, 9.86, 9.15], [4.61, 10.41, 8.44], [2.6, 2.23, 6.08], [3.44, 7.22, 9.05], [5.21, 7.96, 2.84], [2.97, 9.77, 0.68], [6.47, 7.83, 9.71], [7.04, 5.75, 1.35], [8.24, 8.15, 6.12], [7.1, 0.85, 6.66]], "La": [[7.05, 2.26, 10.06], [2.33, 2.6, 2.26], [0.74, 6.36, 5.67], [9.7, 1.04, 4.6]], "O": [[1.16, 7.8, 3.48], [10.45, 2.21, 2.3], [5.37, 7.03, 8.09], [0.57, 1.79, 6.19], [6.43, 4.25, 4.42], [9.25, 8.58, 0.18], [7.63, 6.14, 10.03], [6.83, 1.24, 1.69], [4.12, 8.72, 4.48], [0.24, 6.74, 1.44], [1.75, 6.67, 7.87], [8.94, 6.27, 6.6], [0.44, 2.96, 9.57], [4.43, 3.34, 6.13], [5.12, 6.42, 10.63], [2.3, 3.14, 7.86], [10.4, 5.89, 9.58], [6.72, 7.98, 1.26], [8.16, 3.96, 1.44], [8.42, 0.98, 8.32], [4.57, 8.86, 9.91], [3.86, 0.66, 10.15], [0.9, 0.21, 3.41], [8.5, 2.53, 6.33], [8.58, 10.16, 6.13], [2.26, 6.27, 10.57], [1.65, 0.88, 0.58], [3.31, 0.58, 5.05], [1.29, 9.16, 5.81], [2.71, 3.37, 10.52], [3.48, 8.02, 1.82], [3.55, 5.19, 8.73], [9.01, 0.52, 0.24], [10.43, 8.62, 8.39], [10.55, 4.41, 7.45], [2.86, 0.59, 7.74], [3.57, 4.74, 2.1], [8.61, 3.52, 8.98], [4.72, 2.47, 3.24], [5.66, 6.09, 2.89], [3.48, 8.74, 7.48], [0.99, 9.21, 1.22], [8.53, 2.97, 3.79], [8.63, 6.26, 2.51], [2.06, 8.8, 9.62], [9.59, 7.91, 4.69], [9.11, 9.86, 2.61], [2.47, 3.43, 4.51], [5.86, 3.94, 1.21], [5.86, 9.75, 6.86], [2.76, 6.04, 4.13], [0.41, 0.51, 8.63], [6.94, 9.91, 10.0], [7.08, 4.75, 7.17], [9.92, 4.9, 4.52], [7.86, 8.29, 8.22], [5.77, 1.36, 8.09], [6.59, 1.23, 4.74], [4.59, 5.94, 5.88], [5.49, 3.76, 9.29], [6.11, 9.77, 2.92], [3.46, 10.59, 2.47], [6.63, 7.77, 5.1], [1.04, 4.54, 2.24]]}}, "density": {"method": "The volume that VASP's r²SCAN+rVV10 gave after the learned potential's quench.", "known_error": "It was 4% from the measured density (root mean square) in 45 oxide glasses and dense films.", "g_per_cm3": 9.31}, "thermal_conductivity": {"method": "Calculated by the harmonic theory of Allen and Feldman, in r²SCAN+rVV10 without spin, by our plane-wave PAW DFT code. That relaxed the cell's atoms again at its volume, to 0.003 eV/Å, and found its force constants by perturbation theory, at 500 eV and Γ. They were interpolated to 4×4×4 wavevectors, with the long-ranged forces of the Born charges. A mode's diffusivity sums its couplings to the others by the heat flux, and we gave that sum's delta function a Gaussian's standard deviation of 1.1 meV, which is four spacings of the lower half of the modes. The modes have Bose–Einstein statistics, and the structure is frozen at every temperature. Anharmonicity, the long free paths of sound waves, any electrons' heat and a film's interfaces are left out.", "known_error": "It usually reads low, and it failed its check on films. For about 55 bulk oxide glasses at room temperature, it gave a median 0.8 of the measured value, and 0.65 to 1.1 for eight in ten. About a quarter of those were measured as diffusivities, which we multiplied by our own heat capacities. For 19 oxide and nitride films the median was 0.8 too, but that range was 0.5 to 1.6, and it predicted the changes between one laboratory's films no better than assuming none. In–Zn and In–Ga–Zn oxides read 0.45 to 0.75, and no oxide of Hf or Zr could be checked. Other temperatures are nearly unchecked, and the cold values can be much lower still, as Si₃N₄'s was at 100 K.", "at_300_k_w_per_m_k": 0.879, "along_x_y_and_z_at_300_k_w_per_m_k": [0.894, 0.884, 0.859], "by_temperature_w_per_m_k": {"100 K": 0.432, "150 K": 0.596, "200 K": 0.722, "250 K": 0.813, "300 K": 0.879, "400 K": 0.961, "500 K": 1.01, "600 K": 1.03}}, "dielectric_response": {"method": "Perturbation theory in r²SCAN+rVV10 by our DFT code, on a shifted 2×2×2 mesh, with the ions' part from the harmonic modes at Γ. One soft mode can dominate that part in a cell.", "known_error": "These weren't themselves checked against measurements. In 356 oxide cells both constants were a median 2% above those of a method in VASP, whose static constant erred by about 25% against measured oxides. That one was 1.6 to 1.8 times too high for five of nine films with much La or Zr, and only 0.4 to 0.6 of the four highest measured constants, those of Nb₂O₅, SrTa₂O₆, LaLuO₃ and a bismuth borate.", "electronic_dielectric_constant": 4.46, "static_dielectric_constant": 21.4, "mean_born_charges_e": {"Hf": 4.98, "La": 4.34, "O": -2.53}}, "run_times": ["r²SCAN+rVV10 relaxation, perturbation theory with a field and Allen–Feldman sums in our DFT code (97 atoms): 739 s on 16 vCPUs (AMD EPYC)."]}